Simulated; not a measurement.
{"formula": "Y4Mg3Cu2", "space_group": "C2/m", "property": "optical response and colour of a metal", "method": {"name": "r²SCAN", "program": "dft", "known_error": "In our tests on 21 metals, its reflectance near 633 nm missed the measured one by 4 percentage points in the median, but by 19 to 28 in copper, TiN and AuAl₂, and in an earlier test by 38 in VN."}, "notes": ["The spectrum is that of independent particles, without local fields or spin–orbit coupling. The free electrons' damping isn't calculated, but taken as 0.1 eV. The transitions between bands are smeared by 0.1 eV, and their lifetimes, which would smooth peaks and dips, are left out.", "A reflectance is a flat surface's at normal incidence, and the colour is that of its mirror reflection in daylight. They and ε are means over polarisations. The film is free-standing and has that mean ε, and the sunlight is AM1.5G. The sphere is far smaller than the wavelength, and a value for a range is a mean over photon energy.", "r²SCAN puts the filled d bands of Cu too high, so any transitions from them begin too low, in a true metal by some tenths of an eV.", "The lowest plasmon is taken as the first energy at which ε₁ rises through zero with an ε₂ under 2, or under 5 if that zero is sharp. The strongest peak of energy loss can lie far higher. Over 8 eV ε₁ often grazes zero, so the plasmon can be many eV wide, and another zero could have counted. Its energy hasn't been tested against measurement."], "structure": {"cell": {"a": 14.606, "b": 4.581, "c": 6.778, "beta": 104.69}, "sites": [["Y", "4i", 0.2276, 0, 0.1891], ["Y", "4i", 0.4225, 0, 0.6647], ["Mg", "2a", 0, 0, 0], ["Mg", "4i", 0.1029, 0, 0.6814], ["Cu", "4i", 0.3918, 0, 0.0599]], "relaxed_in": "r²SCAN", "starting_structure": "a calculated one from the Alexandria database"}, "values": {"unscreened_plasma_energy_of_free_electrons_eV": 2.34, "least_unscreened_plasma_energy_over_polarisations_eV": 2.07, "polarisation_of_plasmon_and_onset": "in the direction in which the crystal conducts best", "lowest_plasmon_eV": 11.76, "interband_onset_eV": null, "reflectance_percent": {"450 nm": 47, "550 nm": 53, "633 nm": 56, "650 nm": 57}, "permittivity_at_633_nm": {"ε1": -4.6, "ε2": 16}, "interband_ε2": {"0.5 eV": 61, "0.75 eV": 51, "1 eV": 38, "1.25 eV": 30, "1.5 eV": 23, "2 eV": 16, "3 eV": 10, "5 eV": 3.9}, "plasmonic_quality_−ε1/ε2_at_633_nm": 0.29, "colour_CIELAB": {"L*": 78, "a*": 1, "b*": 7, "C*": 7}, "sunlight_absorbed_by_an_opaque_piece_percent": 42, "daylight_through_a_10_nm_film_percent": 32, "width_of_hyperbolic_range_eV": 0.0, "absorption_of_a_small_sphere_in_water_um2_per_um3": {"400 to 700 nm": 22, "700 to 1350 nm": 5.7}, "mean_interband_ε2_from_800_to_2500_nm": 39}, "ground_state": {"method": "r²SCAN", "program": "dft", "energy_above_hull_meV_per_atom": 82, "magnetic_order": "none"}, "notes_on_the_results": {"notes": ["The free electrons' plasma energy is 2.34 eV (2.8 along b, 2.1 at 36° from a and 2.1 at 51° from c). The plasmon is given for light polarised in the direction in which the crystal conducts best. That polarisation's ε₁ first rises through zero at 2.55 eV, but with an ε₂ of 8.5 that is too damped to count as a plasmon. The lowest zero that is sharp, or has little loss, is the plasmon at 11.76 eV.", "Up to 8 eV, the mean ε₂ of the transitions between bands has a local peak of 5.1 at 5.7 eV. For light polarised in the direction in which the crystal conducts best, the ε₂ of the transitions between bands is already over 1 at 0.3 eV, the lowest energy that is looked at, so no onset is given. A clear window, in which it stays under 1 just above the plasmon, is looked for only where the plasmon lies under 5 eV.", "At 633 nm, depending on the polarisation, the reflectance runs from 54 to 59%, a contrast of 6 points by the unrounded values.", "Between 0.5 and 5 eV, a small sphere of it in water absorbs with its most prominent peak at 4.96 eV, where its cross-section for each volume is 114 μm² per μm³ and ε is −2.7 + 3.8i for the polarisation that absorbs most. The sphere's plasmon needs ε₁ near −3.5 and a small ε₂.", "From 0.3 eV, the lowest energy that is looked at, to 1.30 eV, ε₁ is negative for one polarisation and positive for another, and that is the widest of several such stretches. But to count as hyperbolic it has to be larger in size than ε₂ in both, and no such range is 0.05 eV wide. Within that stretch it comes nearest at 0.44 eV, where ε is −21 + 69i along b and 19 + 64i nearly perpendicular to the bc plane."]}, "run_times": {"this_property": ["r²SCAN single point with independent-particle optics (9 atoms, 315 k-points, 139 bands, k·p interpolation between the k-points): 48 s on 16 vCPUs (AMD EPYC)."]}}